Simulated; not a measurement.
{"formula": "Bi2NiGeO6", "space_group": "R3", "property": "lattice thermal conductivity", "of": {"temperature_K": 600}, "method": {"name": "the phonons' Boltzmann equation with three-phonon, four-phonon and isotope scattering but none by spins, and wave-like tunnelling between branches, on forces from r²SCAN+U", "program": "The DFT code, phono3py 4.13 and FourPhonon 1.3, with our own scripts for the force constants", "known_error": "In our tests near 300 K, some in PBEsol, crystals that were too anharmonic for this method or had imaginary modes came out at 0.3 to 4 times the measured value."}, "notes": ["The crystal is taken as perfectly ordered, and any mixing of its elements on one kind of site, as in a solid solution, would usually lower the conductivity, and greatly if their masses differ widely.", "An element's sites are numbered in the order in which the structure lists them.", "Wavevectors q are in the reciprocal axes of the conventional cell.", "The vibrations are calculated without spin–orbit coupling, which can shift them with such heavy atoms.", "The remaining notes are on the crystal's structure and ground state.", "In our tests on oxides of divalent Mn or Ni, the gap in r²SCAN with a U was mostly too narrow, by up to 1.8 eV.", "With spin–orbit coupling a gap in r²SCAN+U is usually too narrow, so it needn't be nearer the real one than the gap without.", "r²SCAN+U can choose the wrong magnetic order, or give one to a crystal that really has none."], "caution": "Some of these results are doubtful; see the notes after them.", "structure": {"cell": {"a": 5.524, "c": 13.636}, "sites": [["Bi", "3a", 0, 0, 0], ["Bi", "3a", 0, 0, 0.5005], ["Ni", "3a", 0, 0, 0.2257], ["Ge", "3a", 0, 0, 0.721], ["O", "9b", 0.0006, 0.441, 0.4559], ["O", "9b", 0.115, 0.7487, 0.2945]], "relaxed_in": "r²SCAN+U (U = 2.4 eV on Ni)", "starting_structure": "a calculated one from the Alexandria database"}, "values": {"conductivity_W_per_m_K": null}, "ground_state": {"method": "r²SCAN+U", "program": "dft", "energy_above_hull_meV_per_atom": 66, "magnetic_order": "antiferromagnetic"}, "notes_on_the_results": {"notes": ["The conductivity isn't settled, since at 600 K the calculated widths of its phonons are on average 9.1% of their frequencies, and we trust this perturbation theory only up to 8%. The fitted force constants give no imaginary phonon.", "The solution itself came to 2.18 W/(m K), as a mean over directions. That and the figures below may be far off, and count as no values. In our tests, crystals that were too anharmonic mostly came out at 0.4 to 0.9 times their measured conductivities, but CuI at 4 times. The force constants were fitted to the forces in 70 randomly displaced supercells, with Born charges found by perturbation theory with PBEsol+U, on the crystal as relaxed in that, with a U of 6.2 eV on Ni.", "By direction, the solution came to 2.18 W/(m K) in the plane of a and b, and 2.19 along c.", "The forces are those of the antiferromagnetic state that was calculated, at 0 K. Its spins then have less symmetry than the crystal, so the fit averages the force constants over their domains, and misses the harmonic forces by 0.7%. Heat that the spins carry is left out, and so is their scattering of phonons. That scattering would lower the lattice's part, above all where the spins are disordered. In our test at 300 K, MnF₂, MnO and MnTe, and NiO and Fe₂O₃ with a U, came out at 0.7 to 1.4 times their measured conductivities, but Cr₂O₃ at 3.4 times.", "The heat capacity is 3.25 MJ/(m³ K). In displacements as large as classical thermal motion's, the cubic forces are 21% of the harmonic ones. The strongest bonds set that figure, which says little of a loosely held atom. Over all the modes, most of which carry little heat, the phonons' widths are on average 9.1% of their frequencies. Four-phonon collisions make 15% of the scattering of those that carry the heat.", "Half of the heat is carried by phonons below 44 cm⁻¹, and nine tenths below 163, in a spectrum that reaches 682. Half is carried by free paths of over 22 nm, in modes that hold 0.33% of the heat capacity. Half is carried by phonons that are faster than 2.4 km/s, and half by those that live longer than 8.4 ps. These medians follow whichever modes still carry the heat, so more scattering can raise them.", "By frequency, in steps of 25 cm⁻¹ from zero, the shares of the heat are 23, 38, 20, 5, 2, 0, 2, 2, 1 and 1%, with 5% above 250. By branch, counted from the lowest at each wavevector, the first 6 carry 23, 25, 35, 1, 2 and 3%, and the other 24 together 11%.", "These are the 8 modes with the largest shares of the heat on this mesh of 1,215 wavevectors, each with its number of equivalent wavevectors, its frequency, speed and lifetime, and their joint share: branch 3 at q = (0, 0, 1/5), ×2, 24 cm⁻¹, 4.8 km/s, 66 ps, 7.3%; branch 3 at q = (1/9, 0, 0), ×6, 39 cm⁻¹, 4.8 km/s, 13 ps, 7.2%; branch 1 at q = (1/9, 0, 0), ×6, 19 cm⁻¹, 2.5 km/s, 32 ps, 4.6%; branch 3 at q = (1/9, 0, 1/5), ×6, 46 cm⁻¹, 4.7 km/s, 8.6 ps, 3.6%; branch 3 at q = (0, 1/9, 1/5), ×6, 44 cm⁻¹, 4.6 km/s, 8.4 ps, 3.4%; branch 2 at q = (0, 1/9, 1/5), ×6, 26 cm⁻¹, 2.6 km/s, 24 ps, 3.1%; branch 1 at q = (0, 1/9, 1/5), ×6, 24 cm⁻¹, 2.5 km/s, 22 ps, 2.7%; branch 2 at q = (1/9, 0, 0), ×6, 21 cm⁻¹, 2.6 km/s, 16 ps, 2.6%. The modes nearest Γ also stand for the longer waves that the mesh misses, so their shares, and those of the lowest frequencies, depend on the mesh.", "It would be 12% higher without four-phonon scattering, the same with one isotope of each element, and the same by relaxation times, which treat every collision as resisting the flow. Tunnelling between modes gives 33% of it, or 0.71 W/(m K), which is left out of the shares of the heat above. Our own correction for the longest sound waves, which phono3py's mesh samples poorly, gives 10% of the conductivity. In grains of 100 nm, whose walls scatter every phonon, it is 1.80 W/(m K), or 83% as much. That includes 0.71 W/(m K) of tunnelling, which was calculated again with the walls' scattering added to the modes' widths. Of the heat in those grains, tunnelling aside, half is carried below 49 cm⁻¹ and nine tenths below 194, and the lowest three branches carry 77%. With tunnelling, the conductivity within such a grain is 1.85 W/(m K) along a, 1.85 along b and 1.71 along c. Tunnelling isn't calculated again for the mean values without four-phonon scattering and with one isotope of each element, but is held at 0.71 W/(m K).", "By the fitted force constants, the lowest optical mode at Γ is 86 cm⁻¹, moving the atoms mostly perpendicular to c, with 87% of its kinetic energy on Bi (48% on Bi2 and 39% on Bi1); and the lowest mode of the waves that double the cell, at q = (0, 1/2, 1), is 57 cm⁻¹, moving the atoms mostly perpendicular to c, with 96% of its kinetic energy on Bi (58% on Bi2 and 38% on Bi1). A mode can be low because its atoms are heavy, so these shares needn't show which atom is held most loosely.", "At 600 K its phonons are strongly damped. Heat then also shifts their frequencies, which is left out, and can change the value by a third or more.", "A separate calculation of its harmonic spectrum, by frozen waves, found no imaginary mode at its own wavevectors."]}, "run_times": {"this_property": ["Drawing of randomly displaced supercells: 2 s on 4 vCPUs (AMD EPYC).", "r²SCAN+U single point, 74 runs (spin-polarised): from 12 s (60 atoms, 6 k-points) to 78 s (100 atoms, 4 k-points) on 16 vCPUs, summing to 36 min.", "PBEsol+U single point (20 atoms, 36 k-points, spin-polarised): 37 s on 4 vCPUs (Intel Xeon).", "PBEsol+U single point (20 atoms, 150 k-points, spin-polarised): 17 s on 16 vCPUs (AMD EPYC).", "PBEsol+U relaxation (20 atoms, 36 k-points, spin-polarised, 6 steps): 51 s on 16 vCPUs (Intel Xeon).", "PBEsol+U single point with band energies, 2 runs (20 atoms, 150 k-points, spin-polarised): 32 s (bands at 56 k-points) and 34 s (bands at 152 k-points) on 16 vCPUs (AMD EPYC).", "PBEsol+U DFPT permittivity and Born charges with their ground state (20 atoms, 36 k-points, further k-points of its own for the field's response, spin-polarised): 34 s on 16 vCPUs (AMD EPYC).", "phono3py and FourPhonon, phonon Boltzmann transport with three-phonon scattering and randomly sampled four-phonon processes, after a fit of force constants to given forces (10 atoms, 1,215 three-phonon q-points): 5.2 min on 16 vCPUs (Intel Xeon).", "Together these used 12 vCPU-hours."]}}